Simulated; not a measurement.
{"formula": "Sc6AlAs2", "space_group": "P-62m", "property": "a calculation that gave no result", "of": {"calculation": "magnetocrystalline anisotropy", "settings": {"functional": "r2SCAN", "self-consistent": false}}, "method": {"name": "magnetocrystalline anisotropy, for the crystal as relaxed in r²SCAN", "program": "dft"}, "notes": ["The remaining notes are on the crystal's structure and ground state.", "r²SCAN can give a metal moments that are too large, or that the real one lacks, and can choose the wrong order."], "structure": {"cell": {"a": 7.292, "c": 4.111}, "sites": [["Sc", "3f", 0.4142, 0, 0], ["Sc", "3g", 0.7472, 0, 0.5], ["Al", "1a", 0, 0, 0], ["As", "2d", "1/3", "2/3", 0.5]], "relaxed_in": "r²SCAN", "starting_structure": "a calculated one from the Alexandria database"}, "ground_state": {"method": "r²SCAN", "program": "dft", "energy_above_hull_meV_per_atom": 49, "magnetic_order": "ferromagnetic"}, "notes_on_the_results": {"notes": ["The anisotropy is not settled, since the spins' response to spin–orbit coupling could not be solved."]}, "run_times": {"this_calculation": ["r²SCAN single point with force-theorem magnetic anisotropy, stopped by an error, 2 runs (9 atoms, 225 k-points, spin-polarised): 47 to 49 s each on 16 vCPUs (AMD EPYC)."]}}